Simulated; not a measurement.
{"property": "hyperfine couplings of a paramagnetic defect, as ESR and ENDOR would see them", "host": "hafnon, HfSiO₄", "formula": "HfSiO4", "defect": "La on a site of Hf next to Y on a site of Hf", "symbol": "La_Hf–Y_Hf", "charge": -1, "spin_S": "1/2", "method": "Every coupling is calculated by DFT, and not measured, in the plane-wave PAW program VASP 6.6.1 (a patched build), with the tensors as in Szász, Hornos, Marsman and Gali (Phys. Rev. B 88, 075202). Each is under its method's name: the screened hybrid HSE06; DD-PBE0, an unscreened hybrid with a share of 1/ε∞ = 0.269 of exact exchange (with ε∞ from r²SCAN in our DFT code); the meta-GGA r²SCAN; or the GGA PBEsol. With less exact exchange a trapped carrier tends to spread further. The cell has 180 sites, on r²SCAN's lattice from our DFT code, with the Γ point alone, a cutoff of 400 eV and the PAW files Hf_sv, La_GW, O, Si_GW and Y_sv. The starting structure and the spin came from an earlier search over sites, shapes and spins, in r²SCAN and HSE06 in our DFT code. HSE06 relaxed it at that spin, aiming at forces under 0.05 eV/Å. Each method was then made self-consistent at that one structure and spin, from HSE06's orbitals. The contact term includes VASP's perturbative term for the core's polarisation at O, which VASP finds with a GGA's potential in every method. It leaves out the frozen core's polarisation at Hf, La, Si and Y. No quadrupole coupling is given for La and Hf, as the field gradient there depends too much on the PAW file or on spin–orbit coupling. The calculation is scalar-relativistic, with no spin–orbit coupling, and so has no g shift and no orbital term. It has no vibrations either. Nuclear spins, moments and abundances are from EasySpin's table, after Stone (IAEA INDC(NDS)-0658 and 0650).", "lab_check": "For nuclei other than transition-metal guests' own, the method passed its check against 73 measured couplings of 45 centres: HSE06's median error in a coupling's size was 7%, with 65 within 30%. DD-PBE0's was 7%, r²SCAN's 10% and PBEsol's 19%. HSE06's median error in 16 measured quadrupole couplings' sizes was 8%, and 58 of 71 centres had the point group of their source's model. Signs weren't checked, and many of the measured values were read from abstracts or from others' tables. Another 8 measured centres have no finished calculation.", "known_error": "In tests in HSE06 on a few centres, the largest coupling of the atom with the most spin changed by up to 7% in a cell twice as large (5 centres, in SiC, AlN, Si₃N₄ and HfO₂), by up to 3% with a higher cutoff and finer grids (9 centres), and by under 1% when relaxed further (10). In the first two of those tests, weaker couplings changed by up to 11% and 6%. All of those were at the Γ point. For five more centres in smaller cells of InGaZnO₄, In₂O₃ and ZnO, three of them at a mean-value point, the higher cutoff and finer grids changed none by over 4%. In narrower gaps the spin reaches further, and the errors are larger: for Se⁺ in Si, in PBEsol, 512 sites on a mesh changed the nearest Si's coupling by about 20%, and a weaker one by over a factor of two. Each PAW file was tested on a few small radicals or free ions, against all-electron X2C in PySCF in the same functional, with the coupling's operator by our own code. Each isotope below has VASP's error in a for the worst test with s-like spin, and for the worst with pure p or d spin, whose a comes from polarisation alone, where there was such a test. Those errors are percentages of the all-electron HSE06 value, and a positive one lies on the side away from zero. With p or d spin, much of r²SCAN's and PBEsol's difference from HSE06 in a is this error in the core's treatment, so b and the atoms' spins compare the functionals more fairly. The field gradients weren't tested in that way. Quadrupole couplings of B, Zn, Ga, Ge and In may be somewhat off. Searching 61 defects again, with three times the random moves, found a lower state at 7 of their 183 stable charges (4%).", "definitions": "Couplings are for H = S·A·I, with the state's whole spin S, and include the sign of the isotope's magnetic moment. The isotropic part a is the contact term. The axial part b is half of the dipolar principal value of largest size, so an axial tensor has a + 2b along its axis and a − b across it. At g = 2, 28.0 MHz splits a line by 1 mT. Vzz is the electric field gradient's principal value of largest size, and η is |Vxx − Vyy|/|Vzz|. In the methods other than HSE06, b and Vzz are from the principal values whose axes lie nearest to HSE06's. An atom's spin is the net spin, in electrons, of all the space that is nearer to it than to any other atom, so a vacancy's is shared among its neighbours. The parts by angular momentum are those within its PAW sphere, which misses much of a diffuse orbital and can take in some of a neighbour's. Places are in Å from the defect's middle. They and the axes are in the Cartesian frame of the primitive cell below. A small v is a vacancy.", "structure_in_HSE06": {"in_words": "One La lies on an 8-fold site of Hf, with 8 O at 2.30 to 2.47 Å. One Y lies on an 8-fold site of Hf, with 8 O at 2.19 to 2.58 Å. Those two atoms are 3.68 Å apart.", "atoms_as_element_x_y_z_spin": ["La -1.66 0.00 0.80 0.01", "Y 1.66 0.00 -0.80 0.00", "O -0.47 -0.01 -1.28 0.03", "O 3.85 0.00 -1.05 0.01", "O 1.63 2.17 -0.30 0.00", "O 1.64 -2.17 -0.30 0.00", "O 0.68 0.01 1.27 0.40", "O -3.92 0.00 1.18 0.02", "O -1.66 2.28 0.45 0.00", "O -1.64 -2.28 0.45 0.00", "O 1.67 1.27 -2.73 0.00", "O 1.68 -1.27 -2.73 0.00", "O -1.63 -1.29 2.90 0.00", "O -1.63 1.29 2.90 0.00", "O -3.01 0.00 -1.28 0.02", "O 2.98 0.00 1.42 0.42", "Si 1.64 0.00 -3.72 0.00"]}, "spin_on_all_atoms_by_element": {"HSE06": {"Hf": -0.01, "La": 0.01, "O": 1.02, "Si": -0.02, "Y": 0.0}, "DD-PBE0": {"Hf": -0.01, "La": 0.01, "O": 1.02, "Si": -0.02, "Y": 0.0}, "r²SCAN": {"Hf": -0.01, "La": 0.02, "O": 1.01, "Si": -0.02, "Y": 0.0}, "PBEsol": {"Hf": -0.01, "La": 0.02, "O": 1.0, "Si": -0.01, "Y": 0.0}}, "isotopes": {"¹³⁹La": {"I": "7/2", "γ/2π_MHz/T": 6.061, "Q_barn": 0.2, "natural_abundance_percent": 99.91, "tests_on_radicals": {"with pure d spin": "none", "with s-like spin": {"all_electron_a_in_HSE06_MHz": 2920, "VASP's_error_percent": {"HSE06": -8, "r²SCAN": -11, "PBEsol": -17}}, "VASP's_error_in_b_in_HSE06_percent": -2}}, "⁸⁹Y": {"I": "1/2", "γ/2π_MHz/T": -2.095, "natural_abundance_percent": 100.0, "tests_on_radicals": {"with pure d spin": "none", "with s-like spin": {"all_electron_a_in_HSE06_MHz": -782, "VASP's_error_percent": {"HSE06": 3, "r²SCAN": 4, "PBEsol": 3}}, "VASP's_error_in_b_in_HSE06_percent": 8}}, "¹⁷O": {"I": "5/2", "γ/2π_MHz/T": -5.774, "Q_barn": -0.0256, "natural_abundance_percent": 0.038, "tests_on_radicals": {"with s-like spin": {"all_electron_a_in_HSE06_MHz": -275, "VASP's_error_percent": {"HSE06": 3, "r²SCAN": 15, "PBEsol": 6}}, "with pure p spin": {"all_electron_a_in_HSE06_MHz": -58.8, "VASP's_error_percent": {"HSE06": 5, "r²SCAN": 69, "PBEsol": 19}}, "VASP's_error_in_b_in_HSE06_percent": 2}}, "²⁹Si": {"I": "1/2", "γ/2π_MHz/T": -8.465, "natural_abundance_percent": 4.6832, "tests_on_radicals": {"with s-like spin": {"all_electron_a_in_HSE06_MHz": -416, "VASP's_error_percent": {"HSE06": 1, "r²SCAN": -5, "PBEsol": 2}}, "with pure p spin": {"all_electron_a_in_HSE06_MHz": -145, "VASP's_error_percent": {"HSE06": 3, "r²SCAN": -15, "PBEsol": 8}}, "VASP's_error_in_b_in_HSE06_percent": -1}}, "¹⁷⁷Hf": {"I": "7/2", "γ/2π_MHz/T": 1.728, "Q_barn": 3.37, "natural_abundance_percent": 18.6, "tests_on_radicals": {"with pure d spin": "none", "with s-like spin": {"all_electron_a_in_HSE06_MHz": 511, "VASP's_error_percent": {"HSE06": 10, "r²SCAN": 10, "PBEsol": 12}}, "VASP's_error_in_b_in_HSE06_percent": -7}}}, "about_the_shells": "No symmetry was imposed on the runs. The approximate point group has those of the crystal's operations that keep the nearby atoms within 0.07 Å (0.2 Å in a flexible network, if its bonds match), and the main spins and their couplings within 15%, in HSE06 or on a mesh if one was run. Spins and tensors are averaged over it, since the supercell and its k-point often have less symmetry than the defect. Where they split like nuclei by more than that, the group found is too low. A shell is the nuclei of one element that lie about as far from the defect's middle and whose principal values match within about 5% of the largest, by symmetry or by chance. Its values are their mean, and its place, neighbours and axis are those of one of them. Only the defect's own atoms, those with the most spin and the most strongly coupled are given, and none that lies nearly as close to the defect's image in the next cell. The values are for one frozen structure, whose spin can be gathered on fewer atoms than ESR finds. A real centre that hops or tunnels between like distortions shows their average, and one on another of the host's sites may differ.", "approximate_point_group": "Cs", "shells": [{"nucleus": "¹³⁹La", "count": 1, "role": "the defect's own", "place_Å": "-1.66 0.00 0.80", "from_the_nearest_atom_with_the_most_spin_Å": 4.68, "neighbours": "8 O at 2.30 to 2.47 Å", "spin_on_each_atom": {"HSE06": 0.014, "DD-PBE0": 0.014, "r²SCAN": 0.016, "PBEsol": 0.019}, "spin_in_its_sphere_in_HSE06": {"s": 0.002, "p": 0.016, "d": -0.004, "f": 0.001}, "isotropic_a_MHz": {"HSE06": 32.4, "DD-PBE0": 37.1, "r²SCAN": 40.5, "PBEsol": 4.14}, "axial_b_MHz": {"HSE06": 41.4, "DD-PBE0": 39.8, "r²SCAN": 49.3, "PBEsol": 50.3}, "principal_values_in_HSE06_MHz": [115, -9.86, -8.17], "axis_of_b_in_HSE06": "1.00 0.00 0.10"}, {"nucleus": "⁸⁹Y", "count": 1, "role": "the defect's own", "place_Å": "1.66 0.00 -0.80", "from_the_nearest_atom_with_the_most_spin_Å": 2.58, "neighbours": "8 O at 2.19 to 2.58 Å", "spin_on_each_atom": {"HSE06": -0.004, "DD-PBE0": -0.004, "r²SCAN": -0.002, "PBEsol": 0.0}, "spin_in_its_sphere_in_HSE06": {"s": -0.002, "p": 0.001, "d": -0.006, "f": 0.003}, "isotropic_a_MHz": {"HSE06": 8.51, "DD-PBE0": 9.05, "r²SCAN": 4.62, "PBEsol": 3.71}, "axial_b_MHz": {"HSE06": -2.1, "DD-PBE0": -2.08, "r²SCAN": -2.09, "PBEsol": -2.06}, "principal_values_in_HSE06_MHz": [11.3, 9.91, 4.32], "axis_of_b_in_HSE06": "0.96 0.00 -0.26"}, {"nucleus": "¹⁷O", "count": 1, "role": "the one with the most spin in HSE06", "place_Å": "2.98 0.00 1.42", "neighbours": "1 Si at 1.61 Å, 1 Hf at 2.14 Å and 1 Y at 2.58 Å", "spin_on_each_atom": {"HSE06": 0.417, "DD-PBE0": 0.429, "r²SCAN": 0.33, "PBEsol": 0.287}, "spin_in_its_sphere_in_HSE06": {"s": 0.007, "p": 0.361}, "isotropic_a_MHz": {"HSE06": -31.7, "DD-PBE0": -32.8, "r²SCAN": -42.6, "PBEsol": -14.0}, "core's_part_of_a_in_HSE06_MHz": 58.4, "axial_b_MHz": {"HSE06": -69.0, "DD-PBE0": -71.1, "r²SCAN": -54.4, "PBEsol": -45.4}, "principal_values_in_HSE06_MHz": [-170, 37.9, 36.7], "axis_of_b_in_HSE06": "0.79 0.00 0.61", "quadrupole_coupling_eQVzz/h_MHz": {"HSE06": -7.37, "DD-PBE0": -7.65, "r²SCAN": -5.18, "PBEsol": -4.2}, "η_in_HSE06": 0.9}, {"nucleus": "¹⁷O", "count": 1, "place_Å": "0.68 0.01 1.27", "from_the_nearest_atom_with_the_most_spin_Å": 2.31, "neighbours": "1 Si at 1.60 Å, 1 Y at 2.29 Å and 1 La at 2.39 Å", "spin_on_each_atom": {"HSE06": 0.402, "DD-PBE0": 0.413, "r²SCAN": 0.328, "PBEsol": 0.283}, "spin_in_its_sphere_in_HSE06": {"s": 0.006, "p": 0.349}, "isotropic_a_MHz": {"HSE06": -21.1, "DD-PBE0": -21.3, "r²SCAN": -35.6, "PBEsol": -9.41}, "core's_part_of_a_in_HSE06_MHz": 56.4, "axial_b_MHz": {"HSE06": -66.6, "DD-PBE0": -68.5, "r²SCAN": -54.1, "PBEsol": -45.0}, "principal_values_in_HSE06_MHz": [-154, 46.1, 45.0], "axis_of_b_in_HSE06": "0.93 0.00 -0.38", "quadrupole_coupling_eQVzz/h_MHz": {"HSE06": -7.28, "DD-PBE0": -7.53, "r²SCAN": -5.32, "PBEsol": -4.29}, "η_in_HSE06": 0.71}, {"nucleus": "²⁹Si", "count": 1, "place_Å": "1.75 0.00 2.46", "from_the_nearest_atom_with_the_most_spin_Å": 1.61, "neighbours": "4 O at 1.60 to 1.61 Å", "spin_on_each_atom": {"HSE06": -0.019, "DD-PBE0": -0.019, "r²SCAN": -0.014, "PBEsol": -0.008}, "spin_in_its_sphere_in_HSE06": {"s": -0.004, "p": -0.01, "d": -0.005}, "isotropic_a_MHz": {"HSE06": 30.1, "DD-PBE0": 31.3, "r²SCAN": 24.1, "PBEsol": 18.7}, "axial_b_MHz": {"HSE06": -0.3, "DD-PBE0": -0.33, "r²SCAN": 0.02, "PBEsol": -0.02}, "principal_values_in_HSE06_MHz": [30.5, 30.2, 29.5], "axis_of_b_in_HSE06": "0.96 0.00 0.26"}, {"nucleus": "¹⁷O", "count": 2, "place_Å": "4.95 1.20 2.72", "from_the_nearest_atom_with_the_most_spin_Å": 2.64, "neighbours": "1 Si at 1.63 Å and 2 Hf at 2.12 to 2.29 Å", "spin_on_each_atom": {"HSE06": 0.031, "DD-PBE0": 0.03, "r²SCAN": 0.034, "PBEsol": 0.035}, "spin_in_its_sphere_in_HSE06": {"s": 0.001, "p": 0.028}, "isotropic_a_MHz": {"HSE06": -3.86, "DD-PBE0": -3.9, "r²SCAN": -4.91, "PBEsol": -2.22}, "core's_part_of_a_in_HSE06_MHz": 4.59, "axial_b_MHz": {"HSE06": -5.65, "DD-PBE0": -5.48, "r²SCAN": -5.9, "PBEsol": -5.63}, "principal_values_in_HSE06_MHz": [-15.2, 1.89, 1.67], "axis_of_b_in_HSE06": "0.87 0.29 0.41", "quadrupole_coupling_eQVzz/h_MHz": {"HSE06": -2.7, "DD-PBE0": -2.71, "r²SCAN": -2.55, "PBEsol": -2.48}, "η_in_HSE06": 0.75}, {"nucleus": "¹⁷O", "count": 1, "place_Å": "-3.92 0.00 1.18", "from_the_nearest_atom_with_the_most_spin_Å": 6.91, "neighbours": "1 Si at 1.60 Å, 1 Hf at 2.16 Å and 1 La at 2.30 Å", "spin_on_each_atom": {"HSE06": 0.019, "DD-PBE0": 0.016, "r²SCAN": 0.04, "PBEsol": 0.046}, "spin_in_its_sphere_in_HSE06": {"s": 0.001, "p": 0.017}, "isotropic_a_MHz": {"HSE06": -6.58, "DD-PBE0": -6.26, "r²SCAN": -10.2, "PBEsol": -7.22}, "core's_part_of_a_in_HSE06_MHz": 2.76, "axial_b_MHz": {"HSE06": -3.37, "DD-PBE0": -2.87, "r²SCAN": -6.85, "PBEsol": -7.53}, "principal_values_in_HSE06_MHz": [-13.3, -3.22, -3.19], "axis_of_b_in_HSE06": "0.98 0.00 0.18", "quadrupole_coupling_eQVzz/h_MHz": {"HSE06": -2.79, "DD-PBE0": -2.83, "r²SCAN": -2.44, "PBEsol": -2.31}, "η_in_HSE06": 0.52}, {"nucleus": "¹⁷⁷Hf", "count": 1, "place_Å": "5.03 -0.01 0.78", "from_the_nearest_atom_with_the_most_spin_Å": 2.14, "neighbours": "8 O at 2.06 to 2.29 Å", "spin_on_each_atom": {"HSE06": -0.003, "DD-PBE0": -0.003, "r²SCAN": -0.003, "PBEsol": -0.001}, "spin_in_its_sphere_in_HSE06": {"p": 0.001, "d": -0.005}, "isotropic_a_MHz": {"HSE06": 0.39, "DD-PBE0": 1.04, "r²SCAN": -0.28, "PBEsol": 0.21}, "axial_b_MHz": {"HSE06": 3.08, "DD-PBE0": 3.08, "r²SCAN": 2.75, "PBEsol": 2.8}, "principal_values_in_HSE06_MHz": [6.54, -3.03, -2.36], "axis_of_b_in_HSE06": "1.00 0.00 -0.06"}], "agreement_between_methods": {"about": "Each is against HSE06. The overlap is 1 − Σ|s − s′|/Σ(|s| + |s′|) over all atoms, and is 1 where their spins are the same. The counts and the mean are over the shells above that have a principal value of 5 MHz or more in HSE06, and the mean is of the changes' sizes, in the principal value whose axis lies nearest to that of HSE06's largest. DD-PBE0 has nearly HSE06's share of exact exchange in this host, so their agreement is little test.", "DD-PBE0": {"overlap_of_the_atoms'_spins": 0.98, "shells_with_the_same_sign_of_a": "8 of 8", "same_strongest_shell": true, "mean_change_in_the_largest_principal_value_percent": 5}, "r²SCAN": {"overlap_of_the_atoms'_spins": 0.84, "shells_with_the_same_sign_of_a": "7 of 8", "same_strongest_shell": true, "mean_change_in_the_largest_principal_value_percent": 26}, "PBEsol": {"overlap_of_the_atoms'_spins": 0.76, "shells_with_the_same_sign_of_a": "8 of 8", "same_strongest_shell": true, "mean_change_in_the_largest_principal_value_percent": 32}}, "host_crystal": {"space_group": "I4_1/amd", "primitive_cell_Å": ["3.2906 3.2906 2.9854", "-3.2906 -3.2906 2.9854", "3.2906 -3.2906 -2.9854"], "supercell_matrix": [[3, 1, 1], [-1, 0, 2], [-2, -3, -2]], "nearest_image_Å": 13.7}, "run_times": ["a rough start in PBEsol or PBEsol+U, an HSE06 relaxation, and the couplings in HSE06 and then in the three other methods, in VASP (180 atoms): 44,923 s on 16 vCPUs (AMD EPYC)."]}